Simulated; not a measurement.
{"formula": "V4CTe5", "space_group": "C2/m", "property": "magnetic ground state among collinear orders", "method": {"name": "r²SCAN+rVV10", "program": "dft", "known_error": "On metals of V to Ni other than oxides and halides in our tests, it told rightly whether a magnet has a net moment or is an antiferromagnet in 82 of 96, made strong magnets' net moments 14% too large on average, and gave moments to 13 of 22 that have no magnetic order. Its competing phases and elements may have used any of our builds. Put on one zero, their energies agreed within 0.13 meV per atom in nine of ten, but about one magnetic run in fifty ended in another state."}, "notes": ["The moments are spins alone, and a site's is that within a sphere whose radius is about 0.4 of its atom's shortest bond.", "A label such as V2 counts that element's sites, in the structure's order.", "The values with spin–orbit coupling rest on a further run, with no atom moved and the spins started along c. All the others leave it out.", "Plain r²SCAN's moments in the antiferromagnetic metals that we tested were about right where the measured ones are large, but 1 to 2 μB too high where those are about 2 μB or less. Plain r²SCAN also gives moments, small or large, to many metals that have no magnetic order."], "caution": "Some of these results are doubtful; see the notes after them.", "structure": {"cell": {"a": 17.02, "b": 3.432, "c": 7.448, "beta": 102.99}, "sites": [["V", "4i", 0.1171, 0, 0.0607], ["V", "4i", 0.4992, 0, 0.1811], ["C", "2a", 0, 0, 0], ["Te", "2c", 0, 0, 0.5], ["Te", "4i", 0.3387, 0, 0.1681], ["Te", "4i", 0.342, 0, 0.6649]], "relaxed_in": "r²SCAN+rVV10", "starting_structure": "a calculated one from the Alexandria database"}, "values": {"magnetic_order": "antiferromagnetic", "kind_of_order_is_decided_in_this_method": true, "net_moment_μB_per_formula_unit": 0.0, "site_moments_μB": {"V2": [1.31, -1.31], "Te1": [0.05, -0.05], "Te2": [0.04, -0.04], "Te3": [0.05, -0.05]}, "with_spin_orbit": {"sizes_of_spin_moments_μB": {"V": {"from": 0.01, "to": 1.32}}}, "without_it_on_the_same_k_points": {"sizes_of_spin_moments_μB": {"V": {"from": 0.01, "to": 1.32}}}, "list_of_orders": [{"order": "the ground state's order (spins opposed in all of the V2–V2 pairs at 2.68 Å, none at 4.77 Å, none at 5.85 Å and all at 8.52 Å)", "energy_meV_per_magnetic_atom": -42}, {"order": "spins opposed in all of the V2–V2 pairs at 2.68 Å, none at 4.77 Å, none at 5.85 Å and none at 8.52 Å", "energy_meV_per_magnetic_atom": -29}, {"order": "spins opposed in none of the V2–V2 pairs at 2.68 Å, all at 4.77 Å, all at 5.85 Å and none at 8.52 Å (0.9 μB on V)", "energy_meV_per_magnetic_atom": -13.6}, {"order": "spins opposed in all of the V2–V2 pairs at 2.68 Å, all at 4.77 Å, all at 5.85 Å and all at 8.52 Å", "energy_meV_per_magnetic_atom": -10.6}, {"order": "parallel spins (0.8 μB on V)", "energy_meV_per_magnetic_atom": 0}]}, "ground_state": {"method": "r²SCAN+rVV10", "program": "dft", "energy_above_hull_meV_per_atom": 183}, "notes_on_the_results": {"notes": ["By their coarse meshes of k-points, the list's energies can be several meV off.", "Spins are opposed in all of the V2–V2 pairs at 2.70 Å and in none at 3.43 Å. The spins form (001) layers 2.6 to 4.6 Å apart, two up and two down. The pairs that Te bridges at over 140° are V–Te–V at 5.85 Å (180°), all parallel.", "This is the lowest state found from 28 collinear starts. The list's distances and energies, per magnetic atom, are from rougher runs with fewer k-points, on the structure relaxed from parallel spins. With the two compared states relaxed and with the full k-points, this state lies 50 meV per magnetic atom below parallel spins. The list leaves out further states, from −7.2 up. The atoms that count as magnetic here are half of the V."]}}